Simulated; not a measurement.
{"formula": "CrSiF6", "space_group": "P-1", "property": "electronic permittivity and Born charges", "method": {"name": "HSE06 perturbation theory, with the ions held, on the structure from r²SCAN+U (U = 1 eV on Cr), in its magnetic order", "program": "dft", "known_error": "In our tests of HSE06 on 15 magnetic insulators, beside four in which it gave no value or didn't finish, the electronic permittivity was typically 6% from the measured one, and no crystal's mean error was much over 10%, except in two compounds of Eu, whose values were 20 and 51% too high."}, "notes": ["The indices and the reflectance, at normal incidence, hold well below the gap and above the vibrations, and the polarisability is by Clausius and Mossotti's relation. A single permittivity is a mean over directions, and the single index and the reflectance follow from the mean electronic permittivity. The principal indices are listed lowest first, and the birefringence is their spread.", "Tensors have x along a and y in the plane of a and b, and a Born tensor is that of the atom at its site's listed position, with a row for each direction of the field. An element's sites are numbered in the structure's order.", "The structure's stability wasn't tested in HSE06.", "The remaining notes are on the crystal's structure and ground state.", "In our tests on five chlorides and bromides, the gap in r²SCAN with a U was up to 1.5 eV too narrow. We have tested no fluoride, whose gap may be several eV too narrow.", "r²SCAN+U can choose the wrong magnetic order, or give one to a crystal that really has none."], "caution": "The crystal's structure or ground state is in some doubt; see the notes after the results.", "values": {"electronic_permittivity": 2.06, "refractive_index": 1.43, "principal_refractive_indices": [1.425, 1.436, 1.442], "birefringence": 0.017, "reflectance_below_the_gap": 0.032, "electronic_polarisability_Å3_per_formula_unit": 5.84, "electronic_permittivity_tensor": [[2.06, 0, 0], [0, 2.04, 0.02], [0, 0.02, 2.07]], "born_charges_e": [{"site": "Cr", "mean": 2.29, "tensor": [[2.35, 0.19, -0.04], [-0.03, 2.16, 0.14], [-0.06, 0.14, 2.37]]}, {"site": "Si", "mean": 3.74, "tensor": [[3.8, -0.35, 0.02], [0.28, 3.58, 0.14], [0.05, 0.15, 3.84]]}, {"site": "F1", "mean": -1.02, "tensor": [[-1.2, -0.19, -0.5], [-0.26, -0.78, -0.23], [-0.51, -0.22, -1.07]]}, {"site": "F2", "mean": -1.01, "tensor": [[-1.11, 0.3, 0.45], [0.24, -0.87, -0.29], [0.44, -0.3, -1.05]]}, {"site": "F3", "mean": -0.99, "tensor": [[-0.77, -0.03, 0.06], [-0.11, -1.22, 0.38], [0.07, 0.38, -0.98]]}]}, "structure": {"cell": {"a": 4.834, "b": 5.013, "c": 5.143, "alpha": 63.45, "beta": 89.63, "gamma": 61.05}, "sites": [["Cr", "1a", 0, 0, 0], ["Si", "1f", 0.5, 0, 0.5], ["F", "2i", 0.1585, 0.1215, 0.2668], ["F", "2i", 0.2664, 0.1283, 0.7222], ["F", "2i", 0.4265, 0.4043, 0.2934]], "relaxed_in": "r²SCAN+U (U = 1 eV on Cr)", "starting_structure": "a calculated one from the Alexandria database"}, "ground_state": {"method": "r²SCAN+U", "program": "dft", "energy_above_hull_meV_per_atom": 0, "magnetic_order": "ferromagnetic", "kind_of_order_is_decided_in_this_method": false}, "notes_on_the_results": {"notes": ["The remaining notes are on the crystal's structure and ground state.", "The lowest calculated mixture of competing phases rests on the fitted energy of Cr, with which that metal's compounds are usually off by 0.1 eV for each of its atoms, and seldom by over 0.3. Alloys and other metal-rich compounds of Cr are left out in r²SCAN+U, and one of them might lower the mixture.", "The magnetic order is undecided, since the lowest states are too close to rank with confidence.", "The gap depends on the order: in r²SCAN+U and on the same k-points, another state, with opposed spins and no net moment, has a gap that is 0.07 eV wider."]}, "run_times": {"this_property": ["HSE06 single point (8 atoms, 48 k-points, spin-polarised): 42 s on 16 vCPUs (Intel Xeon).", "HSE06 DFPT permittivity and Born charges with their ground state (8 atoms, 48 k-points, further k-points of its own for the field's response, spin-polarised): 3.3 min on 16 vCPUs (Intel Xeon).", "Together these used 63 vCPU-minutes."]}}